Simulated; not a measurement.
{"formula": "Fe2CoSnC", "space_group": "Cmmm", "property": "magnetic moments under pressure", "method": {"name": "r²SCAN, from cells of slightly less and more volume with the shape and atoms relaxed, at 0 K", "program": "dft", "known_error": "In our tests of r²SCAN on three strongly magnetic metals, the net moment's fall with pressure was within 12% of the measured one in two of them, but three times too small in YFe₂, and in 29 crystals whose d ln m/d ln V was 1 or more, another meta-GGA found no magnetic order in half, and typically differed by a factor of two in the rest."}, "notes": ["The values leave out spin–orbit coupling.", "The remaining notes are on the crystal's structure and ground state.", "r²SCAN puts the magnetic metals Cr, Fe and Co too low in energy beside many of their compounds, so one that has been made can seem unstable, most of all where that element is among its competing phases. r²SCAN puts grey tin, the reference for Sn, about 0.1 eV per atom too far below white tin, the metal (against the real difference in Mehl et al., arXiv:2010.07168). So a metal's formation energy can be about 0.1 eV too high for each Sn atom, as our fit to measured intermetallics also finds, with a wide scatter. That changes its energy above the hull only where elemental Sn is a competing phase.", "r²SCAN can give a metal moments that are too large, or that the real one lacks, and can choose the wrong order."], "values": {"log_moment_slope_with_log_volume": 1.29, "hydrostatic_bulk_modulus_GPa": 170}, "structure": {"cell": {"a": 5.32, "b": 5.695, "c": 3.89}, "sites": [["Fe", "4e", 0.25, 0.25, 0], ["Co", "2c", 0.5, 0, 0.5], ["Sn", "2d", 0, 0, 0.5], ["C", "2b", 0.5, 0, 0]], "relaxed_in": "r²SCAN", "starting_structure": "a calculated one from the Alexandria database"}, "ground_state": {"method": "r²SCAN", "program": "dft", "energy_above_hull_meV_per_atom": 265, "magnetic_order": "antiferromagnetic"}, "notes_on_the_results": {"notes": ["With 2% less and more volume (steps of 0.02 in ln V), and the shape and atoms relaxed, in the same magnetic order, the pressure changes by +3.55 and −3.25 GPa, which is a bulk modulus of 170 GPa. Each 1% of volume changes a by 0.25%, b by 0.45% and c by 0.30%.", "The integral of the spin density's size, which is 1.15 μB per atom, changes by −2.63% when squeezed and by +2.51% when stretched, so d ln m/d ln V is 1.29.", "The remaining notes are on the crystal's structure and ground state.", "The crystal's relaxation began in space group P4/mmm with 5 atoms in the primitive cell, and didn't keep that symmetry."]}, "run_times": {"this_property": ["r²SCAN relaxation in a fixed cell, 6 runs (10 atoms, 800 k-points, spin-polarised, 1 step): 11 to 44 s each on 16 vCPUs, summing to 2.6 min."]}}